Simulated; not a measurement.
{"formula": "Nb2Co2GaSb", "space_group": "I-42d", "property": "relaxed structure and formation energy", "method": {"name": "r²SCAN", "program": "dft", "known_error": "On alloys and other crystals with few anions or none in our tests, it missed measured formation enthalpies by 0.05 eV per atom and volumes by 1.5% on average. Its competing phases and elements may have used one too. Put on one zero, their energies agreed within 0.13 meV per atom in nine of ten, but about one magnetic run in fifty ended in another state."}, "notes": ["A learned potential took the relaxation's first steps, and DFT finished it. No distortion of lower symmetry was looked for, except any that an order of spins or orbitals brings, so the crystal may be unstable against one.", "The values with spin–orbit coupling rest on a further run, with no atom moved. All the others leave it out.", "The hull is built from a list of measured and predicted phases of these elements, in the same method. Most of those were relaxed by a learned potential and then loosely by DFT, which in a few left the potential's cell as it was.", "In our tests the cohesive energies of 22 transition metals missed by 0.4 eV per atom on average, and a compound carries its elements' errors in proportion.", "r²SCAN puts the magnetic metals Cr, Fe and Co too low in energy beside many of their compounds, so one that has been made can seem unstable, most of all where that element is among its competing phases. In our tests, the formation energies of CoSb, Co₂P, Zr₂Co, HfCo₂, FeGe, FeSi and Cr₃Si lay about 0.1 to 0.2 eV per atom above measured ones, but those of Pt's alloys with Cr or Fe (CrPt₃, FePt, FePt₃ and Fe₃Pt) lay about as far below.", "In an intermetallic compound, boride, carbide or silicide of a transition metal, the gap in r²SCAN can be too wide as well as too narrow."], "structure": {"cell": {"a": 5.817, "c": 11.602}, "sites": [["Nb", "8c", 0, 0, 0.2428], ["Co", "8d", 0.2483, 0.25, 0.125], ["Ga", "4a", 0, 0, 0], ["Sb", "4b", 0, 0, 0.5]], "relaxed_in": "r²SCAN", "before_relaxation": {"source": "a calculated one from the Open Quantum Materials Database", "space_group": "I-42d", "cell": {"a": 5.861, "c": 11.681}, "sites": [["Nb", "8c", 0, 0, 0.2431], ["Co", "8d", 0.2487, 0.25, 0.125], ["Ga", "4a", 0, 0, 0], ["Sb", "4b", 0, 0, 0.5]]}}, "values": {"formation_energy_eV_per_atom": -0.391, "energy_above_hull_meV_per_atom": 15, "cohesive_energy_eV_per_atom": 5.01, "band_gap_eV": 0.98, "gap_is_direct": true, "least_direct_gap_eV": 0.98, "density_g_per_cm3": 8.38, "volume_Å3_per_atom": 16.36, "magnetic_order": "none", "formation_energy_with_spin_orbit_eV_per_atom": -0.39, "band_gap_with_spin_orbit_eV": 0.96, "least_direct_gap_with_spin_orbit_eV": 0.96, "dimensions_of_bonding": 3, "is_polar": false, "nearest_neighbours_Å": {"Nb–Co": 2.46, "Co–Ga": 2.51, "Co–Sb": 2.52}, "neighbours": {"Nb": "4 Co (2 at 2.46 and 2 at 2.57 Å), 3 Ga (1 at 2.82 and 2 at 2.91 Å) and 3 Sb (2 at 2.91 and 1 at 2.98 Å)", "Co": "4 Nb (2 at 2.46 and 2 at 2.57 Å), 2 Ga at 2.51 Å and 2 Sb at 2.52 Å", "Ga": "4 Co at 2.51 Å and 6 Nb (2 at 2.82 and 4 at 2.91 Å)", "Sb": "4 Co at 2.52 Å and 6 Nb (4 at 2.91 and 2 at 2.98 Å)"}, "shortest_distances_of_other_pairs_Å": {"Nb–Nb": 3.99}, "lowest_mixture_of_other_formulas": [{"formula": "Nb4Co5Sb5", "space_group": "I-4", "share_of_atoms": 0.467, "formation_energy_eV_per_atom": -0.366, "structure_is_from": "OQMD"}, {"formula": "Co2NbGa", "space_group": "Fm-3m", "share_of_atoms": 0.326, "formation_energy_eV_per_atom": -0.344, "structure_is_from": "the Materials Project"}, {"formula": "Nb3Ga2", "space_group": "P4/mbm", "share_of_atoms": 0.185, "formation_energy_eV_per_atom": -0.449, "structure_is_from": "the Materials Project"}, {"formula": "Nb2CoGa3", "space_group": "P6_3/mmc", "share_of_atoms": 0.022, "formation_energy_eV_per_atom": -0.386, "structure_is_from": "Alexandria"}], "energy_above_that_mixture_meV_per_atom": -16}, "notes_on_the_results": {"notes": ["The formation energy is relative to bcc Nb, ferromagnetic fcc Co (lower in r²SCAN than its usual form), α-Ga and rhombohedral Sb.", "The crystal lies 15 meV per atom above another structure of this formula, one from our own calculations in space group R3m. That structure has a formation energy of −0.405 eV per atom and 16.3 Å³ per atom, and is listed with 6 atoms in its primitive cell. On its own mesh of k-points, that structure's gap is 1.1 eV in r²SCAN.", "No moments survive from a start with parallel spins.", "The band gap is direct, at Γ."]}, "run_times": {"relaxation_and_ground_state": ["The learned potential PET-OMat, first guess at the structure, which DFT may not use (12 atoms): 8 s on 4 vCPUs (AMD EPYC).", "r²SCAN single point, 4 runs (12 atoms): from 15 s (75 k-points) to 24 s (75 k-points, spin-polarised) on 4 vCPUs (AMD EPYC), summing to 78 s.", "r²SCAN relaxation (12 atoms, 5×5×5 k-mesh, 5 steps): 24 s on 4 vCPUs (AMD EPYC).", "r²SCAN single point with band energies, 2 runs (12 atoms, 147 k-points): 19 s (bands at 3 k-points) and 38 s (bands at 70 k-points) on 4 vCPUs (AMD EPYC).", "r²SCAN+SOC single point with band energies (12 atoms, 75 k-points, bands at 8 k-points): 19 s on 16 vCPUs (AMD EPYC).", "Together these used 16 vCPU-minutes."]}}